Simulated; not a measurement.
{"formula": "PdPb2", "space_group": "I4/mcm", "property": "sound speeds, the Debye temperature, and rough estimates of the thermal conductivity", "method": {"name": "Christoffel's equation for sound, starting from the crystal as relaxed in r²SCAN", "program": "dft", "run_in": "r²SCAN", "by_quantity": ["Debye temperature, longitudinal speed of sound, transverse speed of sound: r²SCAN, from the elastic constants"], "in_general": "The elastic constants, from strained cells in the ground state's own method, give the speeds and the Debye temperature. Cahill's model gives the conductivity of a glass, and Slack's formula a rough one for the crystal, with no scattering calculated and the anharmonicity guessed from Poisson's ratio. In our test on 51 measured crystals, with r²SCAN's elastic constants, Slack's was typically off by a factor of 2.6, either way. The ground state's own program gives the stresses. Our own scripts fit the elastic constants to them, and apply the published formulas."}, "values": {"longitudinal_sound_speed_of_a_polycrystal_in_km/s": 2.86, "shear_sound_speed_of_a_polycrystal_in_km/s": 1.25, "Debye_mean_of_the_sound_speeds_in_km/s": 1.4, "highest_sound_speed_in_any_direction_in_km/s": 3.04, "lowest_sound_speed_in_any_direction_in_km/s": 1.02, "acoustic_impedance_of_a_polycrystal_in_MRayl": 34.9, "Debye_temperature_from_the_elastic_constants_in_K": 145, "least_lattice_thermal_conductivity_at_300_K_by_Cahill's_model_in_W/(m_K)": 0.35, "lattice_thermal_conductivity_at_300_K_by_Slack's_formula_in_W/(m_K)": null}, "structure": {"cell": {"a": 6.928, "c": 5.908}, "sites": [["Pd", "4a", 0, 0, 0.25], ["Pb", "8h", 0.1637, 0.6637, 0]], "relaxed_in": "r²SCAN", "starting_structure": "a measured one from the Crystallography Open Database"}, "notes_on_the_results": {"notes": ["Sound, from the elastic constants by the DFT code's r²SCAN: in a polycrystal 2.86 km/s lengthwise and 1.25 in shear, from a bulk modulus of 74.4 GPa, a shear modulus of 19.1 GPa and a density of 12.20 g/cm³. Its acoustic impedance is 34.9 MRayl.", "The three waves' speeds in km/s are 3.04, 1.36 and 1.02 along a; 2.93, 1.02 and 1.02 along c. Over all directions they range from 1.02 to 3.04.", "Debye temperature: 145 K, from a mean speed of 1.40 km/s, which is over the single crystal's directions and weights the slowest waves most.", "Cahill's model gives 0.35 W/(m K) at 300 K for the conductivity that its lattice would have as a glass, which is roughly the least that it could have.", "In r²SCAN it is a metal, whose electrons carry and scatter heat, so Slack's estimate is left out."]}, "run_times": {"this_calculation": ["r²SCAN relaxation in a fixed cell for the elastic constants, 4 runs (6 atoms, 12×12×12 k-mesh): from 30 s (3 steps) to 2.0 min (5 steps) on 16 vCPUs, summing to 4.2 min."]}}